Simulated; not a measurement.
{"formula": "CoAs2", "space_group": "Pnnm", "property": "Seebeck coefficient against doping and temperature", "of": {"carriers": "holes"}, "method": {"name": "Boltzmann equation at a constant relaxation time, on r²SCAN's bands with spin–orbit coupling", "program": "The DFT code and BoltzTraP2 26.3.1", "known_error": "In our tests on six undoped semimetals at 300 K, it had the wrong sign in four, and missed the measured coefficients by 9 to 177 μV/K. In later tests with the DFT code on ScAs and WSi₂, whose bands overlap by over 1 eV, it had the right signs, and missed their small coefficients by up to 7 μV/K. Our only test on a doped crystal whose bands overlap by over 0.1 eV in r²SCAN was Cu₃SbSe₄, which is really a semiconductor, and there it missed measured coefficients by up to 340 μV/K."}, "notes": ["Each mass is that of one parabolic band with as many holes and the same conductivity or Seebeck coefficient. Those are of the holes alone, and count the undoped crystal's own among them. The Seebeck mass is null where no such band was found.", "The values without an axis are for grains of all orientations side by side.", "While one sign of carrier conducts, the coefficient depends on how the relaxation time changes with energy, and not on its length. The second set of values has scattering in proportion to the density of states, which in doped crystals missed measurements by more, nearly always falling short, and sometimes had the wrong sign. Among undoped semimetals it had the measured sign in CoSi, NbP, NbAs, TaAs and ScAs, but on r²SCAN's bands not in Fe₂VAl.", "Doping only moves the Fermi level in the static crystal's bands, which is crude at 10²¹ per cm³. Phonon drag and polarons are left out, and whether the crystal can be so doped or so heated isn't calculated.", "The remaining notes are on the crystal's structure and ground state.", "A measured crystal that otherwise matches it is reported with a distortion to a lower symmetry, which the calculated one lacks.", "A real form can lie above another if it is made at high pressure or temperature. DFT can also misrank two forms, as r²SCAN puts rutile above anatase, and hcp Co above bcc.", "r²SCAN puts the magnetic metals Cr, Fe and Co too low in energy beside many of their compounds, so one that has been made can seem unstable, most of all where that element is among its competing phases."], "caution": "Some of these results are doubtful; see the notes after them.", "values": {"net_doping_per_cm3": [1e+18, 1e+19, 1e+20, 1e+21], "seebeck_coefficient_microvolt_per_K": {"300 K": [-8, -8, -8, -8], "600 K": [-15, -15, -15, -16], "900 K": [-23, -23, -23, -25]}, "seebeck_coefficient_with_scattering_by_density_of_states_microvolt_per_K": {"300 K": [-18, -18, -18, -19], "600 K": [-34, -34, -34, -37], "900 K": [-49, -49, -49, -53]}, "seebeck_coefficient_by_axis_microvolt_per_K": {"a": {"300 K": [-6, -6, -6, -6], "600 K": [-11, -11, -11, -12], "900 K": [-18, -18, -18, -19]}, "b": {"300 K": [-3, -3, -3, -3], "600 K": [-6, -6, -6, -6], "900 K": [-10, -10, -10, -11]}, "c": {"300 K": [-9, -9, -9, -10], "600 K": [-18, -18, -18, -20], "900 K": [-27, -27, -27, -30]}}, "conductivity_over_relaxation_time_1e18_per_ohm_m_s": {"300 K": [200, 200, 200, 190], "600 K": [200, 200, 200, 190], "900 K": [200, 200, 200, 190]}, "conductivity_over_relaxation_time_by_axis_1e18_per_ohm_m_s": {"a": {"300 K": [100, 100, 100, 97], "600 K": [100, 100, 100, 97], "900 K": [100, 100, 100, 98]}, "b": {"300 K": [96, 96, 96, 94], "600 K": [96, 96, 96, 94], "900 K": [97, 97, 96, 94]}, "c": {"300 K": [400, 400, 400, 380], "600 K": [400, 400, 400, 380], "900 K": [410, 410, 400, 380]}}, "undoped_seebeck_coefficient_microvolt_per_K": {"300 K": -8, "600 K": -15, "900 K": -23}, "undoped_seebeck_coefficient_with_scattering_by_density_of_states_microvolt_per_K": {"300 K": -18, "600 K": -34, "900 K": -49}, "undoped_seebeck_coefficient_by_axis_microvolt_per_K": {"a": {"300 K": -6, "600 K": -11, "900 K": -18}, "b": {"300 K": -3, "600 K": -6, "900 K": -10}, "c": {"300 K": -9, "600 K": -18, "900 K": -27}}, "undoped_conductivity_over_relaxation_time_1e18_per_ohm_m_s": {"300 K": 200, "600 K": 200, "900 K": 200}, "undoped_conductivity_over_relaxation_time_by_axis_1e18_per_ohm_m_s": {"a": {"300 K": 100, "600 K": 100, "900 K": 100}, "b": {"300 K": 96, "600 K": 96, "900 K": 97}, "c": {"300 K": 400, "600 K": 400, "900 K": 410}}, "undoped_carriers_of_each_sign_per_cm3": {"300 K": 8.5e+21, "600 K": 8.5e+21, "900 K": 8.5e+21}, "fermi_level_below_the_valence_band_top_eV": {"300 K": [2.5, 2.5, 2.51, 2.55], "600 K": [2.5, 2.5, 2.5, 2.55], "900 K": [2.49, 2.49, 2.5, 2.54]}, "conductivity_mass_in_electron_masses": {"300 K": [2.1, 2.1, 2.1, 2.3], "600 K": [2.1, 2.1, 2.1, 2.3], "900 K": [2.1, 2.1, 2.1, 2.3]}, "seebeck_mass_in_electron_masses": {"300 K": [null, null, null, null], "600 K": [null, null, null, null], "900 K": [null, null, null, null]}, "overlap_of_these_bands_eV": 3.06}, "structure": {"cell": {"a": 5.068, "b": 5.857, "c": 3.103}, "sites": [["Co", "2a", 0, 0, 0], ["As", "4g", 0.1874, 0.3655, 0]], "relaxed_in": "r²SCAN", "starting_structure": "a calculated one from the Materials Project"}, "ground_state": {"method": "r²SCAN", "program": "dft", "energy_above_hull_meV_per_atom": 20, "magnetic_order": "none"}, "notes_on_the_results": {"notes": ["The undoped crystal's own electrons and holes change the coefficient by 10 μV/K or more up to 10²¹ per cm³ at 300 K, up to 10²¹ at 600 K and up to 10²¹ at 900 K, and the second set's often at heavier doping and lower temperature too. Those values, of which some even have their sign reversed, hang on the overlap, and on giving electrons and holes the same relaxation time. r²SCAN can close a real gap. HSE06 gives these bands no gap.", "The bands have an overlap of 3.06 eV, against an overlap of 3.08 eV without spin–orbit coupling. A narrow gap or an overlap can change much with the method, and these results with it.", "Within 0.3 eV of their top, the valence bands have maxima at a point near k = (0.5, 0.15, 0) (2 valleys). Here k is in the reciprocal axes of the conventional cell. Valleys with a barrier of under 15 meV between them count as one.", "BoltzTraP2 interpolated the bands from 744 k-points that symmetry leaves distinct, and misses further points in and around the overlap by about 8 meV.", "If the real crystal has a gap, even HSE06 may leave it too narrow or closed, since the structure was relaxed without one, which can move the bonds that set it.", "The undoped values hang on the overlap, and the coefficient above all on the assumption that electrons and holes have the same relaxation time.", "No doping that was calculated gives the coefficient the carriers' own sign, so they have no power factor.", "The remaining notes are on the crystal's structure and ground state.", "The crystal lies 20 meV per atom above another structure of this formula, a measured one (COD 9009908) in space group P2_1/c."]}, "run_times": {"this_property": ["r²SCAN+SOC single point with band energies, 4 runs (6 atoms, 540 k-points): from 15 s (bands at 84 k-points) to 24 s (bands at 274 k-points) on 16 vCPUs (AMD EPYC), summing to 84 s.", "BoltzTraP2, band interpolation and Boltzmann transport (6 atoms, 14 bands, 744 irreducible k-points): 49 s on 4 vCPUs (AMD EPYC).", "BoltzTraP2, band interpolation and search for valleys (6 atoms, 14 bands, 744 irreducible k-points): 33 s on 4 vCPUs (AMD EPYC).", "Together these used 28 vCPU-minutes."]}}